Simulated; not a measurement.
{"formula": "La4IrPtAg2", "space_group": "P2/m", "property": "optical response and colour of a metal", "method": {"name": "r²SCAN", "program": "dft", "known_error": "In our tests on 21 metals, its reflectance near 633 nm missed the measured one by 4 percentage points in the median, but by 19 to 28 in copper, TiN and AuAl₂, and in an earlier test by 38 in VN."}, "notes": ["The spectrum is that of independent particles, without local fields or spin–orbit coupling. The free electrons' damping isn't calculated, but taken as 0.1 eV. The transitions between bands are smeared by 0.1 eV, and their lifetimes, which would smooth peaks and dips, are left out.", "A reflectance is a flat surface's at normal incidence, and the colour is that of its mirror reflection in daylight. They and ε are means over polarisations. The film is free-standing and has that mean ε, and the sunlight is AM1.5G. The sphere is far smaller than the wavelength, and a value for a range is a mean over photon energy. The dip is the lowest clear local minimum from 390 to 750 nm, and its place is only rough.", "r²SCAN puts the filled d bands of Ag too high, so any transitions from them begin too low, in a true metal by some tenths of an eV. r²SCAN misplaces the f levels of La, so the transitions from or to them are unreliable.", "The lowest plasmon is taken as the first energy at which ε₁ rises through zero with an ε₂ under 2, or under 5 if that zero is sharp. The strongest peak of energy loss can lie far higher. Over 8 eV ε₁ often grazes zero, so the plasmon can be many eV wide, and another zero could have counted. Its energy hasn't been tested against measurement."], "structure": {"cell": {"a": 7.399, "b": 4.277, "c": 7.771, "beta": 108.49}, "sites": [["La", "2m", 0.2537, 0, 0.7844], ["La", "2n", 0.2312, 0.5, 0.2143], ["Ir", "1a", 0, 0, 0], ["Pt", "1e", 0.5, 0.5, 0], ["Ag", "1f", 0, 0.5, 0.5], ["Ag", "1g", 0.5, 0, 0.5]], "relaxed_in": "r²SCAN", "starting_structure": "a calculated one from the Alexandria database"}, "values": {"unscreened_plasma_energy_of_free_electrons_eV": 3.39, "least_unscreened_plasma_energy_over_polarisations_eV": 3.21, "polarisation_of_plasmon_and_onset": "in the direction in which the crystal conducts best", "lowest_plasmon_eV": 10.75, "interband_onset_eV": null, "reflectance_percent": {"450 nm": 37, "550 nm": 51, "633 nm": 68, "650 nm": 69}, "permittivity_at_633_nm": {"ε1": -11, "ε2": 11}, "dip_in_reflectance": {"wavelength_nm": 480, "reflectance_percent": 35}, "interband_ε2": {"0.5 eV": 53, "0.75 eV": 43, "1 eV": 35, "1.25 eV": 33, "1.5 eV": 30, "2 eV": 10, "3 eV": 9.8, "5 eV": 6.4}, "plasmonic_quality_−ε1/ε2_at_633_nm": 0.96, "colour_CIELAB": {"L*": 78, "a*": 11, "b*": 18, "C*": 21}, "sunlight_absorbed_by_an_opaque_piece_percent": 41, "daylight_through_a_10_nm_film_percent": 46, "width_of_hyperbolic_range_eV": 0.0, "absorption_of_a_small_sphere_in_water_um2_per_um3": {"400 to 700 nm": 24, "700 to 1350 nm": 4.6}, "mean_interband_ε2_from_800_to_2500_nm": 38}, "ground_state": {"method": "r²SCAN", "program": "dft", "energy_above_hull_meV_per_atom": 63, "magnetic_order": "none"}, "notes_on_the_results": {"notes": ["The free electrons' plasma energy is 3.39 eV (3.7 perpendicular to the ab plane, 3.2 along a and 3.2 along b). The plasmon is given for light polarised in the direction in which the crystal conducts best. That polarisation's ε₁ first rises through zero at 0.84 eV, but with an ε₂ of 36 that is too damped to count as a plasmon. The lowest zero that is sharp, or has little loss, is the plasmon at 10.75 eV.", "Up to 8 eV, the mean ε₂ of the transitions between bands has local peaks of 11 at 3.4 eV and 5.0 at 6.1 eV. For light polarised in the direction in which the crystal conducts best, the ε₂ of the transitions between bands is already over 1 at 0.3 eV, the lowest energy that is looked at, so no onset is given. A clear window, in which it stays under 1 just above the plasmon, is looked for only where the plasmon lies under 5 eV.", "At 633 nm, depending on the polarisation, the reflectance runs from 62 to 72%, a contrast of 9 points by the unrounded values.", "Between 0.5 and 5 eV, a small sphere of it in water absorbs with its most prominent peak at 2.32 eV, where its cross-section for each volume is 37 μm² per μm³ and ε is −2.6 + 5.5i for the polarisation that absorbs most. By 5 eV that cross-section has risen further, to 83. The sphere's plasmon needs ε₁ near −3.5 and a small ε₂.", "From 3.88 eV to 4.36 eV, ε₁ is negative for one polarisation and positive for another, and that is the widest of several such stretches. But to count as hyperbolic it has to be larger in size than ε₂ in both, and no such range is 0.05 eV wide. Within that stretch it comes nearest at 4.08 eV, where ε is −2.5 + 8.4i along a and 1.8 + 8.4i perpendicular to the ab plane."]}, "run_times": {"this_property": ["r²SCAN single point with independent-particle optics (8 atoms, 250 k-points, 182 bands, k·p interpolation between the k-points): 3.1 min on 4 vCPUs (AMD EPYC)."]}}